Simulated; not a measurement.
{"formula": "NaGaTe2", "space_group": "I4/mcm", "property": "lattice thermal conductivity", "of": {"temperature_K": 600}, "method": {"name": "the phonons' Boltzmann equation with three-phonon, four-phonon and isotope scattering, and wave-like tunnelling between branches, on forces from r²SCAN+rVV10", "program": "The DFT code, phono3py 4.13 and FourPhonon 1.3, with our own scripts for the force constants", "known_error": "In our tests near 300 K, some in PBEsol, crystals that were too anharmonic for this method or had imaginary modes came out at 0.3 to 4 times the measured value."}, "notes": ["The crystal is taken as perfectly ordered, and any mixing of its elements on one kind of site, as in a solid solution, would usually lower the conductivity, and greatly if their masses differ widely.", "Wavevectors q are in the reciprocal axes of the conventional cell.", "The values leave out spin–orbit coupling."], "caution": "Some of these results are doubtful; see the notes after them.", "structure": {"cell": {"a": 8.159, "c": 6.807}, "sites": [["Na", "4a", 0, 0, 0.25], ["Ga", "4b", 0, 0.5, 0.25], ["Te", "8h", 0.1755, 0.6755, 0]], "relaxed_in": "r²SCAN+rVV10", "starting_structure": "a calculated one from the Materials Project"}, "values": {"conductivity_W_per_m_K": null}, "ground_state": {"method": "r²SCAN+rVV10", "program": "dft", "energy_above_hull_meV_per_atom": 0, "magnetic_order": "none"}, "notes_on_the_results": {"notes": ["The conductivity isn't settled, since in displacements as large as thermal motion's at 600 K the cubic forces are 31.4% of the harmonic ones, and we trust force constants of the lattice at rest only up to 30%. The fitted force constants give no imaginary phonon.", "Its phonons' widths are on average 16.5% of their frequencies, counting none as over 100%, where we trust this perturbation theory only up to 8%. Without four-phonon scattering, whose calculated rates are unsure once they are so high, the mean width would be 5.6%. The solution itself came to 0.51 W/(m K), as a mean over directions. That and the figures below may be far off, and count as no values. In our tests, crystals that were too anharmonic mostly came out at 0.4 to 0.9 times their measured conductivities, but CuI at 4 times. The force constants were fitted to the forces in 90 randomly displaced supercells, with Born charges found by perturbation theory with r²SCAN.", "By direction, the solution came to 0.30 W/(m K) in the plane of a and b, and 0.93 along c.", "The heat capacity is 1.45 MJ/(m³ K). In displacements as large as classical thermal motion's, the cubic forces are 31% of the harmonic ones. The strongest bonds set that figure, which says little of a loosely held atom. Over all the modes, most of which carry little heat, the phonons' widths are on average 16.5% of their frequencies, and would be 5.6% without four-phonon scattering. Four-phonon collisions make 39% of the scattering of those that carry the heat.", "Half of the heat is carried by phonons below 42 cm⁻¹, and nine tenths below 199, in a spectrum that reaches 240. Half is carried by free paths of over 2.6 nm, in modes that hold 2.4% of the heat capacity. Half is carried by phonons that are faster than 1.6 km/s, and half by those that live longer than 1.5 ps. These medians follow whichever modes still carry the heat, so more scattering can raise them. Those figures are of the mean over directions. In the worst one, half of the heat is carried by modes that hold 0.70% of the heat capacity, and the carriers' velocities have a median component that way of 1.2 km/s, and their lifetimes a median of 2.2 ps. In the best, those are 2.5%, 1.5 km/s and 1.4 ps.", "By frequency, in steps of 25 cm⁻¹ from zero, the shares of the heat are 29, 30, 13, 6, 3, 3, 0, 7 and 8%, with 1% above 225. By branch, counted from the lowest at each wavevector, the first 6 carry 14, 20, 28, 2, 2 and 2%, and the other 18 together 32%.", "These are the 8 modes with the largest shares of the heat on this mesh of 1,458 wavevectors, each with its number of equivalent wavevectors, its frequency, speed and lifetime, and their joint share: branch 3 at q = (1/9, 0, 1/9), ×8, 23 cm⁻¹, 3.5 km/s, 8.8 ps, 4.8%; branch 3 at q = (0, 0, 1/9), ×2, 22 cm⁻¹, 3.9 km/s, 18 ps, 3.9%; branch 3 at q = (1/9, 1/9, 1/9), ×8, 26 cm⁻¹, 3.0 km/s, 5.2 ps, 1.8%; branch 3 at q = (1/9, 0, 2/9), ×8, 42 cm⁻¹, 3.4 km/s, 4.6 ps, 1.7%; branch 2 at q = (2/9, 1/9, 1/9), ×16, 23 cm⁻¹, 2.1 km/s, 6.4 ps, 1.7%; branch 2 at q = (1/9, 0, 0), ×4, 8 cm⁻¹, 1.8 km/s, 20 ps, 1.4%; branch 2 at q = (1/9, 1/9, 1/9), ×8, 18 cm⁻¹, 2.1 km/s, 8.2 ps, 1.3%; branch 1 at q = (1/9, 0, 1/9), ×8, 12 cm⁻¹, 1.7 km/s, 10 ps, 1.3%. The modes nearest Γ also stand for the longer waves that the mesh misses, so their shares, and those of the lowest frequencies, depend on the mesh. The four-phonon rates are sampled at random, so the lifetime and share of a mode that is scattered mostly that way can be far off.", "It would be 71% higher without four-phonon scattering, 1% higher with one isotope of each element, and the same by relaxation times, which treat every collision as resisting the flow. Tunnelling between modes gives 25% of it, or 0.13 W/(m K), which is left out of the shares of the heat above. Our own correction for the longest sound waves, which phono3py's mesh samples poorly, gives 7% of the conductivity. In grains of 100 nm, whose walls scatter every phonon, it is 0.48 W/(m K), or 94% as much. That includes 0.13 W/(m K) of tunnelling, which was calculated again with the walls' scattering added to the modes' widths. Of the heat in those grains, tunnelling aside, half is carried below 44 cm⁻¹ and nine tenths below 201, and the lowest three branches carry 59%. With tunnelling, the conductivity within such a grain is 0.29 W/(m K) along a, 0.29 along b and 0.86 along c. Tunnelling isn't calculated again for the mean values without four-phonon scattering and with one isotope of each element, but is held at 0.13 W/(m K).", "By the fitted force constants, the lowest optical mode at Γ is 65 cm⁻¹, moving the atoms mostly along c, with 93% of its kinetic energy on Na; and the lowest mode of the waves that double the cell, at q = (1/2, 1/2, 0), is 30 cm⁻¹, moving the atoms mostly perpendicular to c, with 78% of its kinetic energy on Te and 22% on Ga. Under 40 cm⁻¹ the fit can be off by tens of cm⁻¹, and can hide a weak instability. A mode can be low because its atoms are heavy, so these shares needn't show which atom is held most loosely.", "At 600 K its phonons are strongly damped. Heat then also shifts their frequencies, which is left out, and can change the value by a third or more.", "A separate calculation of its harmonic spectrum, by frozen waves, found no imaginary mode at its own wavevectors.", "The remaining notes are on the crystal's structure and ground state.", "An estimate puts this formula's other structure higher. It rests on a stored DFT result in the DFT code's r²SCAN, shifted by a fit to the scale of the DFT code's r²SCAN+rVV10. Only the shift depends on a structure that a learned potential relaxed.", "In r²SCAN+rVV10, a gap as narrow as this crystal's is often half the real one, or less."]}, "run_times": {"this_property": ["Drawing of randomly displaced supercells: 1 s on 4 vCPUs (AMD EPYC).", "r²SCAN+rVV10 single point, 94 runs: from 14 s (24 atoms, 24 k-points) to 68 s (40 atoms, 24 k-points) on 16 vCPUs, summing to 42 min.", "r²SCAN DFPT permittivity and Born charges with their ground state (8 atoms, 192 k-points, further k-points of its own for the field's response): 30 s on 16 vCPUs (AMD EPYC).", "phono3py and FourPhonon, phonon Boltzmann transport with three-phonon scattering and randomly sampled four-phonon processes, after a fit of force constants to given forces (8 atoms, 1,458 three-phonon q-points): 5.2 min on 16 vCPUs (AMD EPYC).", "Together these used 13 vCPU-hours."]}}